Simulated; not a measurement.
{"formula": "Rb2TlCaCl5", "space_group": "P4/mmm", "property": "spin–orbit splittings at the band edges", "method": {"name": "r²SCAN with spin–orbit coupling", "program": "dft", "known_error": "In our tests on 11 semiconductors with no atom heavier than tellurium, r²SCAN's split-off energies were typically 5% under the measured ones (in Carrier and Wei, arXiv:cond-mat/0403409), while its gaps are usually too narrow, and its spin splittings have had only one test against measurement (Sakano et al., arXiv:1205.3005)."}, "notes": ["The bands, and so the gap, were made self-consistent with spin–orbit coupling, with no atom moved.", "The crystal has an inversion, which with time reversal keeps every level twofold, so no band's spins are split.", "The remaining notes are on the crystal's structure and ground state.", "Without spin–orbit coupling, the gap in r²SCAN+rVV10 of a halide of Tl or Pb is typically about 10% too narrow.", "With spin–orbit coupling a gap in r²SCAN+rVV10 is usually too narrow, so it needn't be nearer the real one than the gap without."], "structure": {"cell": {"a": 5.16, "c": 11.482}, "sites": [["Rb", "2g", 0, 0, 0.2844], ["Tl", "1c", 0.5, 0.5, 0], ["Ca", "1d", 0.5, 0.5, 0.5], ["Cl", "1a", 0, 0, 0], ["Cl", "2e", 0, 0.5, 0.5], ["Cl", "2h", 0.5, 0.5, 0.2638]], "relaxed_in": "r²SCAN+rVV10", "starting_structure": "a calculated one from the Alexandria database"}, "values": {"r²SCAN_gap_without_the_coupling_eV": 3.94, "r²SCAN_gap_with_the_coupling_eV": 3.64, "valence_top_at": "R", "conduction_bottom_at": "R", "valence_spin_splitting_meV": 0, "valence_spin_splitting_coefficient_α_eV_Å": 0, "conduction_spin_splitting_meV": 0, "conduction_spin_splitting_coefficient_α_eV_Å": 0}, "ground_state": {"method": "r²SCAN+rVV10", "program": "dft", "energy_above_hull_meV_per_atom": 73, "magnetic_order": "none"}, "notes_on_the_results": {"notes": ["Without the coupling, neither edge is a threefold level that lies clear of the other bands, so no split-off energy is given."]}, "run_times": {"this_property": ["r²SCAN single point, 2 runs (9 atoms): 7 s (32 k-points) and 21 s (128 k-points) on 4 vCPUs (Intel Xeon).", "r²SCAN single point with band energies, 2 runs (9 atoms, 32 k-points): 16 s (bands at 14 k-points) and 26 s (bands at 43 k-points) on 4 vCPUs (Intel Xeon).", "r²SCAN+SOC single point with band energies (9 atoms, 32 k-points, with a search for the band edges over many further k-points): 15 s on 16 vCPUs (Intel Xeon).", "Together these used 8.7 vCPU-minutes."]}}